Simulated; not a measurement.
{"formula": "Ga2TeSe2", "space_group": "Cc", "property": "second-order optical susceptibility", "method": {"name": "r²SCAN perturbation theory to third order, for the electrons at low frequency with the ions held, on the structure from r²SCAN+rVV10", "program": "The DFT code, with our own scripts for the figures over directions", "known_error": "In our tests on 17 crystals with gaps over 1.5 eV in r²SCAN, a main entry was typically 15% from the one measured with infrared light and at worst 3 times it, in NaNO₂, and small entries were far rougher."}, "notes": ["The response has local fields but no excitons, and keeps r²SCAN's own gap, which is about 1.7 eV on its k-mesh, though a mesh can miss the band edges.", "d is half of χ⁽²⁾, in Voigt's notation with x along a, y along b and z normal to both. Symmetry, and Kleinman's at low frequency, gives the entries that aren't listed, and all change sign in the inverted crystal.", "A powder's d is Kurtz and Perry's root mean square over orientations, which ignores phase matching. The largest d is a size, without its sign.", "The values leave out spin–orbit coupling.", "The remaining notes are on the crystal's structure and ground state.", "The gap in r²SCAN+rVV10 is typically 20 to 30% too narrow, by our tests."], "caution": "The crystal's structure or ground state is in some doubt; see the notes after the results.", "values": {"powder_d_pm_per_V": 25.7, "largest_d_with_pump_and_harmonic_polarised_alike_pm_per_V": 49.6, "light_polarised_for_that_d": "at θ = 5° from z and φ = 0° from x", "d_pm_per_V": {"d33": -48.7, "d11": -19.1, "d31": 19.0, "d32": 17.5, "d13": -7.17, "d12": -4.89}, "refractive_indices_for_light_polarised": {"at θ = 72° from z and φ = 0° from x": 2.685, "along b": 2.695, "at θ = 18° from z and φ = 180° from x": 2.78}, "miller_ratio_pm_per_V": 0.098}, "structure": {"cell": {"a": 11.899, "b": 7.017, "c": 7.638, "beta": 120.88}, "sites": [["Ga", "4a", 0, 0.0547, 0], ["Ga", "4a", 0.1673, 0.3934, 0.5057], ["Te", "4a", 0.0171, 0.4164, 0.1082], ["Se", "4a", 0.2065, 0.0895, 0.6528], ["Se", "4a", 0.3642, 0.4118, 0.1246]], "relaxed_in": "r²SCAN+rVV10", "starting_structure": "a calculated one from the Open Quantum Materials Database"}, "ground_state": {"method": "r²SCAN+rVV10", "program": "dft", "energy_above_hull_meV_per_atom": 26, "magnetic_order": "none"}, "notes_on_the_results": {"notes": ["Miller's ratio is the powder's d over the cube of the mean linear susceptibility. The run bounds its own numerical error at 0.09 pm/V in an entry of d.", "The remaining notes are on the crystal's structure and ground state.", "The crystal lies 26 meV per atom above another structure of this formula, one from the Materials Project in space group I4_1md."]}, "run_times": {"this_property": ["r²SCAN DFPT Raman tensors and χ⁽²⁾ with their ground state (10 atoms, 48 k-points, 6×6×6 k-mesh for the density and further k-points of its own for the field's response): 12 min on 16 vCPUs (Intel Xeon)."]}}